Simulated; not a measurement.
{"formula": "CaRhTeO6", "space_group": "P312", "property": "band gap", "method": {"name": "HSE06, without phonons or spin–orbit coupling", "program": "dft", "known_error": "In our one test on a magnet of a 4d or 5d metal HSE06's gap was about 2 eV wider than the measured one, and in 44 magnetic insulators of 3d metals it missed by 0.7 eV on average."}, "notes": ["The least direct gap is taken within one spin.", "Spin–orbit coupling, which is left out, may change this gap.", "An atomic sphere holds only a third to three quarters of a 4d or 5d ion's spin.", "The remaining notes are on the crystal's structure and ground state.", "The magnetic orders were compared without spin–orbit coupling, which is strong on Rh, and can change which is lowest.", "r²SCAN can choose the wrong magnetic order, or give one to a crystal that really has none."], "caution": "Some of these results are doubtful; see the notes after them.", "values": {"band_gap_eV": 1.67, "gap_type": "indirect", "valence_top_at": "M", "conduction_bottom_at": "A", "least_direct_gap_eV": 1.74, "least_direct_gap_at": "M", "band_gap_with_spin_orbit_eV": null, "sizes_of_the_largest_moments_within_atomic_spheres_μB": {"Rh": 0.55, "O": 0.13}}, "structure": {"cell": {"a": 5.178, "c": 5.021}, "sites": [["Ca", "1a", 0, 0, 0], ["Rh", "1d", "1/3", "2/3", 0.5], ["Te", "1f", "2/3", "1/3", 0.5], ["O", "6l", 0.3694, 0.0073, 0.7133]], "relaxed_in": "r²SCAN", "starting_structure": "a calculated one, made by putting other elements into a structure from the Materials Project or the Crystallography Open Database and relaxing it with the learned potential PET-OMat"}, "ground_state": {"method": "r²SCAN", "program": "dft", "energy_above_hull_meV_per_atom": 15, "band_gap_eV": 0.22, "band_gap_with_spin_orbit_eV": 0.22, "magnetic_order": "ferromagnetic", "kind_of_order_is_decided_in_this_method": false}, "notes_on_the_results": {"notes": ["Both edges belong to the minority spin.", "HSE06 can hold up moments and open a false gap in a compound of a 4d or 5d metal that is really a metal, as many ruthenates and molybdates are.", "HSE06 with spin–orbit coupling isn't set up here for magnets. The change that the coupling makes in r²SCAN would leave a gap of 1.67 eV, but what it does to this partly filled shell there needn't hold in HSE06.", "The remaining notes are on the crystal's structure and ground state.", "The magnetic order is undecided, since the lowest states are too close to rank with confidence.", "A distortion to a lower symmetry strains the crystal by up to 1.2% and shifts atoms by up to 0.05 Å, which is averaged out in the structure that is given."]}, "run_times": {"this_property": ["HSE06 single point with band energies, 2 runs (9 atoms, 4×4×4 k-mesh, spin-polarised): 45 s (bands at 4 k-points) and 46 s (bands at 5 k-points) on 16 vCPUs (AMD EPYC)."]}}